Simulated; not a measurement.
{"formula": "HfGeSe4", "space_group": "Cmc2_1", "property": "one free layer's structure and bands, and the energy to peel it off the crystal", "method": {"name": "r²SCAN+rVV10, with HSE06 for the gap that is marked so", "program": "dft", "known_error": "In our tests its exfoliation energies lay within the wide scatter of measurements for three crystals and 35% under the one measurement for a fourth, the gaps of 11 monolayers were on average a fifth narrower than tunnelling spectra give on a substrate (which itself narrows them), and the ionisation energies of three dichalcogenides were within 0.15 eV of the usual values on a substrate, so that with the narrow gaps their affinities came out 0.4 to 0.6 eV too large, while wide-gap BN's ionisation energy was 1.5 eV too small. Those tests were all without HSE06."}, "notes": ["X lies along the layer's a, and Y along its b.", "The layer's other figures leave out spin–orbit coupling.", "The shortest contact between the crystal's layers is Se–Se.", "The layer was relaxed with about 14 Å of vacuum between its images, keeping its symmetry, and wasn't tested for distortions or unstable vibrations. Its cell is converged to about 0.3% by its stress, with any steps made between relaxations in fixed cells.", "The space group and the ground state are the bulk crystal's, as are the sizes of the errors in the later notes, though their warnings about the method hold for the layer too."], "caution": "Some of these results are doubtful; see the notes after them.", "values": {"exfoliation_energy_meV_per_Å2": 21.6, "exfoliation_energy_meV_per_atom": 69, "layer_band_gap_eV": 1.38, "layer_gap_is_direct": false, "layer_least_direct_gap_eV": 1.51, "layer_valence_top_at": "a point 0.1 of the way from Γ to X", "layer_conduction_bottom_at": "Y", "layer_band_gap_hse06_eV": 1.76, "layer_band_gap_with_spin_orbit_eV": 1.36, "layer_ionisation_energy_eV": 5.34, "layer_electron_affinity_eV": 3.96, "layer_magnetic_order": "none", "layer_thickness_between_outermost_nuclei_Å": 6.92, "layer_strain_when_freed_percent": -0.3, "layer_spacing_in_the_crystal_Å": 7.56, "shortest_contact_between_layers_Å": 3.6}, "structure": {"free_layer": {"layer_group_in_its_standard_setting": "pm2_1n", "cell": {"a": 3.708, "b": 10.351, "gamma": 90.0}, "columns": ["element", "x", "y", "height_Å"], "atoms": [["Hf", 0.5, 0.5116, -1.48], ["Hf", 0.0, 0.0116, 1.48], ["Ge", 0.0, 0.2099, -0.455], ["Ge", 0.5, 0.7099, 0.455], ["Se", 0.0, 0.4912, -3.458], ["Se", 0.0, 0.6904, -2.312], ["Se", 0.5, 0.2416, -2.053], ["Se", 0.5, 0.9346, -0.342], ["Se", 0.0, 0.4346, 0.342], ["Se", 0.0, 0.7416, 2.053], ["Se", 0.5, 0.1904, 2.312], ["Se", 0.5, 0.9912, 3.458]], "relaxed_in": "r²SCAN+rVV10"}, "bulk_crystal": {"cell": {"a": 3.718, "b": 15.115, "c": 10.38}, "sites": [["Hf", "4a", 0, 0.1521, 0], ["Ge", "4a", 0, 0.2776, 0.2006], ["Se", "4a", 0, 0.1173, 0.7328], ["Se", "4a", 0, 0.2261, 0.4256], ["Se", "4a", 0, 0.4032, 0.6777], ["Se", "4a", 0, 0.4791, 0.4787]], "relaxed_in": "r²SCAN+rVV10", "starting_structure": "a calculated one from the Alexandria database"}}, "ground_state": {"method": "r²SCAN+rVV10", "program": "dft", "energy_above_hull_meV_per_atom": 47, "magnetic_order": "none"}, "notes_on_the_results": {"notes": ["Where the edges lie is less sure than the gap, since other valleys may come close.", "In HSE06, by the DFT code, at the same positions and without spin–orbit coupling, the layer's gap is 1.76 eV, indirect by 0.14 eV. The crystal's gap in HSE06 is 1.17 eV.", "In the DFT code's r²SCAN+rVV10, the layer's gap is 1.36 eV with spin–orbit coupling and 1.38 eV without.", "The remaining notes are on the crystal's structure and ground state.", "At its size, the gap in r²SCAN+rVV10 is typically 20 to 40% too narrow, by our tests, and can be under half the real one."]}, "run_times": {"this_property": ["r²SCAN+rVV10 single point, 8 runs (12 atoms): from 15 s (10 k-points, cell with vacuum) to 46 s (135 k-points) on 4 vCPUs (AMD EPYC), summing to 4.0 min.", "r²SCAN+rVV10 single point, 2 runs (12 atoms, 135 k-points): 15 s each on 16 vCPUs (AMD EPYC).", "r²SCAN+rVV10 relaxation in a fixed cell, 4 runs (12 atoms, 27 k-points, cell with vacuum): from 15 s (4 steps) to 18 s (6 steps) on 16 vCPUs (AMD EPYC), summing to 67 s.", "r²SCAN+rVV10 single point with band energies, 6 runs (12 atoms, cell with vacuum): from 14 s (12 k-points, bands at 21 k-points) to 30 s (18 k-points, bands at 46 k-points) on 16 vCPUs, summing to 2.1 min.", "r²SCAN+rVV10 single point with band energies, 6 runs (12 atoms, bands at 7 k-points, cell with vacuum): from 24 s (18 k-points) to 29 s (12 k-points) on 4 vCPUs (AMD EPYC), summing to 2.6 min.", "HSE06 single point with band energies (12 atoms, 10 k-points, bands at 5 k-points, cell with vacuum): 34 s on 32 vCPUs (AMD EPYC).", "HSE06 single point with band energies (12 atoms, 81 k-points, bands at 3 k-points): 59 s on 16 vCPUs (AMD EPYC).", "r²SCAN+rVV10+SOC single point with band energies (12 atoms, 10 k-points, bands at 16 k-points, cell with vacuum): 41 s on 16 vCPUs (AMD EPYC).", "Together these used 2.2 vCPU-hours."]}}